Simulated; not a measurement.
{"formula": "InGeAsS", "space_group": "P3m1", "property": "one free layer's structure and bands, and the energy to peel it off the crystal", "method": {"name": "r²SCAN+rVV10, with HSE06 for the gap that is marked so", "program": "dft", "known_error": "In our tests its exfoliation energies lay within the wide scatter of measurements for three crystals and 35% under the one measurement for a fourth, the gaps of 11 monolayers were on average a fifth narrower than tunnelling spectra give on a substrate (which itself narrows them), and the ionisation energies of three dichalcogenides were within 0.15 eV of the usual values on a substrate, so that with the narrow gaps their affinities came out 0.4 to 0.6 eV too large, while wide-gap BN's ionisation energy was 1.5 eV too small. Those tests were all without HSE06."}, "notes": ["The layer is polar, so its ionisation energies and affinities are for its lower face and then its upper one, by the heights in its structure.", "The layer's values leave out spin–orbit coupling.", "The layer was relaxed with about 14 Å of vacuum between its images, keeping its symmetry, and wasn't tested for distortions or unstable vibrations. Its cell is converged to about 0.3% by its stress, with any steps made between relaxations in fixed cells.", "The space group and the ground state are the bulk crystal's, as are the sizes of the errors in the later notes, though their warnings about the method hold for the layer too."], "caution": "Some of these results are doubtful; see the notes after them.", "values": {"exfoliation_energy_meV_per_Å2": 16.1, "exfoliation_energy_meV_per_atom": 51, "exfoliation_energy_from_a_better_stacking_meV_per_Å2": 16.6, "layer_band_gap_eV": 1.95, "layer_gap_is_direct": true, "layer_valence_top_at": "Γ", "layer_conduction_bottom_at": "Γ", "layer_band_gap_hse06_eV": 2.32, "layer_ionisation_energy_eV": [6.17, 6.0], "layer_electron_affinity_eV": [4.21, 4.04], "layer_step_in_vacuum_level_eV": 0.17, "layer_magnetic_order": "none", "layer_thickness_between_outermost_nuclei_Å": 4.94, "layer_strain_when_freed_percent": -0.4, "layer_spacing_in_the_crystal_Å": 7.98, "shortest_contact_between_layers_Å": 3.76}, "structure": {"free_layer": {"layer_group_in_its_standard_setting": "p3m1", "cell": {"a": 3.806, "b": 3.806, "gamma": 120.0}, "columns": ["element", "x", "y", "height_Å"], "atoms": [["In", 0.0, 0.0, -1.269], ["Ge", 0.0, 0.0, 1.353], ["As", 0.6667, 0.3333, 2.471], ["S", 0.3333, 0.6667, -2.471]], "relaxed_in": "r²SCAN+rVV10"}, "bulk_crystal": {"cell": {"a": 3.823, "c": 7.975}, "sites": [["In", "1a", 0, 0, 0], ["Ge", "1a", 0, 0, 0.329], ["As", "1b", "1/3", "2/3", 0.468], ["S", "1c", "2/3", "1/3", 0.8502]], "relaxed_in": "r²SCAN+rVV10", "starting_structure": "a calculated one from the Alexandria database"}}, "ground_state": {"method": "r²SCAN+rVV10", "program": "dft", "energy_above_hull_meV_per_atom": 56, "magnetic_order": "none"}, "notes_on_the_results": {"notes": ["By an estimate from runs of rigid layers, the crystal would gain 0.4 meV/Å² by sliding its layers to another stacking.", "Where the edges lie is less sure than the gap, since other valleys may come close.", "In HSE06, by the DFT code, at the same positions and without spin–orbit coupling or a dipole correction, the layer's gap is 2.32 eV, direct or nearly so. The crystal's gap in HSE06 is 1.14 eV.", "The shortest contact between the crystal's layers is As–S, which may be partly a chemical bond, unlike those in the van der Waals crystals of our tests.", "The remaining notes are on the crystal's structure and ground state.", "At its size, the gap in r²SCAN+rVV10 is typically 20 to 40% too narrow, by our tests, and can be under half the real one."]}, "run_times": {"this_property": ["r²SCAN+rVV10 single point, 6 runs (4 atoms): from 7 s to 17 s (both of those: 320 k-points) on 4 vCPUs (AMD EPYC), summing to 58 s.", "r²SCAN+rVV10 relaxation in a fixed cell, 3 runs (4 atoms, 64 k-points, cell with vacuum): from 12 s (4 steps) to 12 s (5 steps) on 4 vCPUs (AMD EPYC), summing to 36 s.", "r²SCAN+rVV10 single point with band energies, 2 runs (4 atoms, 36 k-points, cell with vacuum): 8 s (bands at 6 k-points) and 13 s (bands at 38 k-points) on 4 vCPUs (AMD EPYC).", "HSE06 single point with band energies, 2 runs (4 atoms, bands at 4 k-points): 15 s (36 k-points, cell with vacuum) and 19 s (196 k-points) on 16 vCPUs (AMD EPYC).", "Together these used 17 vCPU-minutes."]}}